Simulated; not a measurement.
{"formula": "Cu2In2Se3S", "space_group": "C2", "property": "Pockels effect", "method": {"name": "r²SCAN perturbation theory for χ⁽²⁾, the Raman tensors, the Born charges and the vibrations at Γ, in a clamped cell at 0 K and at low optical frequency", "program": "The DFT code, with our own scripts for combining those by Veithen, Gonze and Ghosez's formula", "known_error": "The error of these figures isn't known, since our tests against measurement counted no such run."}, "notes": ["Copper's filled 3d levels lie too high in r²SCAN, which often makes the gap far too narrow, so the electrons' response may be several times too large.", "The remaining notes are on the crystal's structure and ground state.", "r²SCAN puts Cu's and Ag's filled d levels too high, so such a compound's gap is typically 0.6 to 1.1 eV too narrow, and can close."], "values": {"largest_r_pm_per_V": null, "largest_n3r_pm_per_V": null, "largest_n3r_over_the_permittivity_along_the_field_pm_per_V": null}, "structure": {"cell": {"a": 12.878, "b": 5.727, "c": 5.736, "beta": 116.42}, "sites": [["Cu", "4c", 0.118, 0, 0.8516], ["In", "4c", 0.1237, 0.4808, 0.3776], ["Se", "2a", 0, 0.7674, 0], ["Se", "4c", 0.2502, 0.2362, 0.2175], ["S", "2b", 0, 0.215, 0.5]], "relaxed_in": "r²SCAN", "starting_structure": "a calculated one, made by putting other elements into a structure from the Materials Project or the Crystallography Open Database and relaxing it with the learned potential PET-OMat"}, "ground_state": {"method": "r²SCAN", "program": "dft", "energy_above_hull_meV_per_atom": 2, "magnetic_order": "none"}, "notes_on_the_results": {"notes": ["This run failed a check, so its figures are only in these notes, as calculated, and aren't given as values. In r²SCAN the gap is only 0.15 eV, which is too small for us to rely on a response of third order. In r²SCAN the least direct gap is only 0.15 eV, which is too small for us to rely on a response of third order. In r²SCAN the least direct gap is only 0.15 eV, which is too small for us to rely on the response to a field.", "The electrons' response keeps r²SCAN's own gap, which is about 0.1 eV on its k-mesh, though a mesh can miss the band edges. The cell is clamped, as above its acoustic resonances, so the part that a piezoelectric strain adds is left out.", "r in pm/V, with its electrons' and its ions' parts in brackets, and x along a, y along b and z normal to both: r₂₂ = +37.1 (+36.0, +1.16), r₁₂ = +19.1 (+16.6, +2.54), r₆₁ = +18.0 (+16.6, +1.41), r₄₃ = +15.9 (+15.8, +0.05), r₃₂ = +15.8 (+15.4, +0.33), r₅₂ = +3.65 (+4.10, −0.45), and the other independent entries are smaller.", "The largest coefficient for any polarisation of the light and direction of the field is 37.7 pm/V, for light polarised at θ = 77° from z and φ = 70° from x, and a field at θ = 77° from z and φ = 70° from x. The clamped permittivity along that field is 14.6.", "Of that coefficient, taken as positive, the electrons give +36.5 pm/V and the ions +1.14. The ions' largest parts come from the vibrations at 170 cm⁻¹ (+1.52 pm/V, with its kinetic energy 63% on Se and 32% on Cu), 290 cm⁻¹ (−1.17 pm/V, with 84% on S and 11% on In) and 182 cm⁻¹ (+0.74 pm/V, with 82% on Se and 13% on In).", "The electrons' refractive index n at low frequency is 3.423 for light polarised at θ = 70° from z and φ = 0° from x; 3.423 along b; 3.476 at θ = 20° from z and φ = 180° from x (x lies along a, and z is normal to a and b). A field E changes the refractive index n by −n³rE/2.", "The product n³r reaches 1511 pm/V, for about the same light and field as r.", "The ratio of n³r to the clamped permittivity along the field reaches 104 pm/V, for about the same light and field as r."]}, "run_times": {"this_property": ["r²SCAN DFPT Raman tensors and χ⁽²⁾ with their ground state (8 atoms, 4×4×4 k-mesh, 8×8×8 k-mesh for the density and further k-points of its own for the field's response): 19 min on 16 vCPUs (AMD EPYC).", "r²SCAN DFPT Γ-point phonons, permittivity and Born charges with their ground state (8 atoms, 200 k-points, 10×10×10 k-mesh for the density and further k-points of its own for the field's response): 4.2 min on 16 vCPUs (AMD EPYC).", "Together these used 6.1 vCPU-hours."]}}